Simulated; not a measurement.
{"formula": "BaCa2MgSe4", "space_group": "Cmcm", "property": "spin–orbit splittings at the band edges", "method": {"name": "r²SCAN with spin–orbit coupling", "program": "dft", "known_error": "In our tests on 11 semiconductors with no atom heavier than tellurium, r²SCAN's split-off energies were typically 5% under the measured ones (in Carrier and Wei, arXiv:cond-mat/0403409), while its gaps are usually too narrow, and its spin splittings have had only one test against measurement (Sakano et al., arXiv:1205.3005)."}, "notes": ["The bands, and so the gap, were made self-consistent with spin–orbit coupling, with no atom moved.", "The crystal has an inversion, which with time reversal keeps every level twofold, so no band's spins are split.", "Coordinates of k are in the reciprocal axes of the conventional cell.", "The remaining notes are on the crystal's structure and ground state.", "The gap in r²SCAN+rVV10 is typically 20 to 30% too narrow, by our tests."], "values": {"r²SCAN_gap_without_the_coupling_eV": 2.34, "r²SCAN_gap_with_the_coupling_eV": 2.27, "valence_top_at": "Γ", "conduction_bottom_at": "zone-boundary point k = (0, 1, 0)", "valence_spin_splitting_meV": 0, "valence_spin_splitting_coefficient_α_eV_Å": 0, "conduction_spin_splitting_meV": 0, "conduction_spin_splitting_coefficient_α_eV_Å": 0}, "structure": {"cell": {"a": 4.264, "b": 14.36, "c": 14.544}, "sites": [["Ba", "4c", 0, 0.1194, 0.25], ["Ca", "8f", 0, 0.3714, 0.0494], ["Mg", "4c", 0, 0.8474, 0.25], ["Se", "4a", 0, 0, 0], ["Se", "4c", 0, 0.4451, 0.25], ["Se", "8f", 0, 0.2627, 0.6169]], "relaxed_in": "r²SCAN+rVV10", "starting_structure": "a calculated one from the Alexandria database"}, "ground_state": {"method": "r²SCAN+rVV10", "program": "dft", "energy_above_hull_meV_per_atom": 48, "magnetic_order": "none"}, "notes_on_the_results": {"notes": ["Without the coupling, neither edge is a threefold level that lies clear of the other bands, so no split-off energy is given."]}, "run_times": {"this_property": ["r²SCAN single point, 2 runs (16 atoms): 22 s (24 k-points) and 27 s (96 k-points) on 4 vCPUs (AMD EPYC).", "r²SCAN single point with band energies (16 atoms, 24 k-points, bands at 60 k-points): 15 s on 16 vCPUs (AMD EPYC).", "r²SCAN single point with band energies (16 atoms, 24 k-points, bands at 10 k-points): 21 s on 4 vCPUs (AMD EPYC).", "r²SCAN+SOC single point with band energies (16 atoms, 24 k-points, with a search for the band edges over many further k-points): 25 s on 16 vCPUs (AMD EPYC).", "Together these used 15 vCPU-minutes."]}}